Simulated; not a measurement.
{"material": "monolayer SnS on NiSi₂(111)", "family": "contacts to monolayer semiconductors", "design": {"channel": "SnS", "contact": "NiSi2", "face": null}, "system": "monolayer SnS on NiSi₂(111)", "channel": "SnS", "contact": "NiSi₂", "contact_structure": "fluorite", "contact_face": "(111)", "method": "One unstrained sheet on a slab of the contact, relaxed in r²SCAN+rVV10 by our DFT code, with 0.1 eV of Gaussian smearing, from a structure that the learned potential PET-MAD had chosen and relaxed. The free sheet's HSE06 band edges, with spin–orbit shifts from r²SCAN in VASP, are placed by the electrostatic potential at the sheet's innermost atoms. The values are the cells' weighted mean.", "check_against_measurements": {"summary": "Against published spectra of 18 monolayers on clean conductors (such as those of Bruix et al.), hole barriers were 0.20 eV off (root mean square, and 0.64 at worst), and the change from one channel to another 0.13 eV off, while three monolayer transistors' electron barriers (Xing et al. and Liu et al.) were 0.16 to 0.63 eV under the calculated ones. The change from one contact to another is much less sure: in those spectra it was 0.23 eV off, no better than predicting no change (0.20), and in devices, mostly of thicker flakes that were calculated as one sheet, it was 0.34 eV off against 0.42, a gain that rests on one laboratory's series, with only 5 of 14 large calculated changes measured at half their size or more. One more measured contact gave no result, as its relaxation didn't settle. A later comparison, with one spectrum each of MoSSe, WSSe, PtTe₂, phosphorene, arsenene and PbI₂ (such as that of Sakano et al.), was worse: their hole barriers were 0.38 eV off (0.73 for phosphorene), and a change of channel 0.41 eV, against 0.73 for predicting none. Beyond those, only the dichalcogenides of Mo and W, PtSe₂, InSe and GaSe were compared. The other properties, the metallic compounds and most of the other contacts weren't.", "properties": {"electron barrier": {"bar": "missed, with an error of 0.23 eV in a change of contact in spectra, against 0.20 for predicting no change, though it met the bar in devices and, over all the spectra, for a change of channel", "least_change_taken_as_resolved": "0.45 eV"}, "hole barrier": {"bar": "missed, with an error of 0.23 eV in a change of contact in spectra, against 0.20 for predicting no change, though it met the bar in devices and, over all the spectra, for a change of channel", "least_change_taken_as_resolved": "0.45 eV"}}, "failed": {"a barrier's change between two contacts, against spectra": "an error in a change of 0.23 eV, against a bar of 0.40 and 0.20 for predicting no change, though it beat that against devices"}}, "limits": "This is an ideal, clean and static contact to an undoped sheet, unlike a metal that is evaporated straight onto one. The free sheet's edges are moved rigidly, which leaves out the contact's screening of the gap and the mixing of their states. Barriers read from transistors can be far lower. Only pure Fe, Co and Ni have spin, and no charge density wave is looked for, though a contact's free top layer can relax into one. The sheet can shift one thin slab's work function by up to about 0.3 eV.", "definitions": "The electron barrier is the sheet's conduction edge less the Fermi level, and the hole barrier the Fermi level less its valence edge. The spacing is between the two facing planes of atoms. The work of separation parts the two without letting either relax.", "free_sheet": {"structure": "puckered", "lattice_A": [3.959, 4.351], "ionisation_energy_eV": 5.134, "electron_affinity_eV": 2.996}, "values": {"electron_barrier_eV": 0.877, "hole_barrier_eV": 1.261, "work_function_of_slab_underside_eV": 4.758, "vacuum_level_change_on_adding_sheet_eV": -0.697, "rigid_work_of_separation_J_per_m2": 0.922, "spacing_between_outer_planes_A": 2.528}, "cells": [{"contact_thickness": "9 planes", "contact_strains": [0.0417, -0.0088], "area_A2": 51.68, "weight": 0.5, "values": {"electron_barrier_eV": 0.854, "hole_barrier_eV": 1.283, "work_function_of_slab_underside_eV": 4.763, "vacuum_level_change_on_adding_sheet_eV": -0.733, "rigid_work_of_separation_J_per_m2": 0.892, "spacing_between_outer_planes_A": 2.539}, "largest_force_eV_per_A": 0.022, "structure_from_learned_potential": {"cell_A": [[3.959, 0.0, 0.0], [0.0, 13.052, 0.0], [0.0, 0.0, 27.259]], "symbols": ["Sn", "Sn", "S", "S", "Sn", "Sn", "S", "S", "Sn", "Sn", "S", "S", "Si", "Si", "Si", "Si", "Ni", "Ni", "Ni", "Ni", "Si", "Si", "Si", "Si", "Si", "Si", "Si", "Si", "Ni", "Ni", "Ni", "Ni", "Si", "Si", "Si", "Si", "Si", "Si", "Si", "Si", "Ni", "Ni", "Ni", "Ni", "Si", "Si", "Si", "Si"], "positions_A": [[3.997, 7.444, 17.145], [5.97, 9.829, 19.739], [3.995, 8.084, 19.731], [5.972, 10.454, 16.967], [3.938, 12.528, 17.186], [5.984, 14.163, 20.182], [3.998, 12.326, 19.725], [5.962, 14.369, 17.625], [3.688, 16.582, 16.856], [5.953, 18.3, 20.259], [3.966, 16.609, 19.864], [6.004, 18.765, 17.643], [1.989, 9.85, 14.73], [0.005, 6.56, 14.549], [1.962, 3.265, 14.612], [0.001, -0.027, 14.543], [1.986, 7.65, 13.832], [0.005, 4.364, 13.814], [1.972, 1.061, 13.809], [0.008, 10.835, 13.789], [0.007, 8.662, 13.156], [1.984, 5.421, 13.17], [-0.013, 2.15, 13.165], [1.986, 11.905, 13.183], [3.959, 10.877, 11.536], [1.98, 7.614, 11.536], [3.959, 4.351, 11.536], [1.98, 1.088, 11.536], [0.0, 8.701, 10.803], [1.98, 5.438, 10.803], [0.0, 2.175, 10.803], [1.98, 11.964, 10.803], [1.98, 9.789, 10.043], [0.0, 6.526, 10.043], [1.98, 3.263, 10.043], [0.0, 0.0, 10.043], [1.98, 11.964, 8.434], [3.959, 8.701, 8.434], [1.98, 5.438, 8.434], [0.0, 2.175, 8.434], [1.98, 9.789, 7.744], [0.0, 6.526, 7.744], [1.98, 3.263, 7.744], [0.0, 0.0, 7.744], [3.959, 10.877, 7.0], [1.98, 7.614, 7.0], [3.959, 4.351, 7.0], [1.98, 1.088, 7.0]]}, "structure_after_dft": {"cell_A": [[3.959, 0.0, 0.0], [0.0, 13.052, 0.0], [0.0, 0.0, 27.259]], "symbols": ["Sn", "Sn", "S", "S", "Sn", "Sn", "S", "S", "Sn", "Sn", "S", "S", "Si", "Si", "Si", "Si", "Ni", "Ni", "Ni", "Ni", "Si", "Si", "Si", "Si", "Si", "Si", "Si", "Si", "Ni", "Ni", "Ni", "Ni", "Si", "Si", "Si", "Si", "Si", "Si", "Si", "Si", "Ni", "Ni", "Ni", "Ni", "Si", "Si", "Si", "Si"], "positions_A": [[3.958, 7.278, 17.137], [5.94, 9.641, 19.835], [3.959, 7.901, 19.681], [5.94, 10.144, 17.021], [3.969, 12.106, 17.147], [5.942, 13.82, 20.232], [3.96, 12.062, 19.815], [5.942, 14.131, 17.696], [3.975, 16.016, 17.005], [5.942, 18.174, 20.064], [3.962, 16.472, 19.64], [5.939, 18.607, 17.504], [1.98, 9.866, 14.648], [-0.0, 6.619, 14.461], [1.979, 3.338, 14.604], [-0.0, 0.045, 14.516], [1.979, 7.699, 13.81], [-0.001, 4.429, 13.803], [1.979, 1.126, 13.82], [-0.0, 10.914, 13.802], [-0.0, 8.742, 13.15], [1.979, 5.465, 13.154], [-0.0, 2.213, 13.162], [1.979, 11.973, 13.167], [3.959, 10.877, 11.546], [1.98, 7.614, 11.546], [3.959, 4.351, 11.546], [1.98, 1.088, 11.546], [0.0, 8.701, 10.785], [1.98, 5.438, 10.785], [0.0, 2.175, 10.785], [1.98, 11.964, 10.785], [1.98, 9.789, 10.049], [0.0, 6.526, 10.049], [1.98, 3.263, 10.049], [0.0, 0.0, 10.049], [1.98, 11.964, 8.439], [3.959, 8.701, 8.439], [1.98, 5.438, 8.439], [0.0, 2.175, 8.439], [1.98, 9.789, 7.76], [0.0, 6.526, 7.76], [1.98, 3.263, 7.76], [0.0, 0.0, 7.76], [3.959, 10.877, 7.084], [1.98, 7.614, 7.084], [3.959, 4.351, 7.084], [1.98, 1.088, 7.084]]}}, {"contact_thickness": "12 planes", "contact_strains": [0.0417, -0.0088], "area_A2": 51.68, "weight": 0.5, "values": {"electron_barrier_eV": 0.9, "hole_barrier_eV": 1.238, "work_function_of_slab_underside_eV": 4.754, "vacuum_level_change_on_adding_sheet_eV": -0.661, "rigid_work_of_separation_J_per_m2": 0.951, "spacing_between_outer_planes_A": 2.516}, "largest_force_eV_per_A": 0.031, "structure_from_learned_potential": {"cell_A": [[3.959, 0.0, 0.0], [0.0, 13.052, 0.0], [0.0, 0.0, 30.33]], "symbols": ["Sn", "Sn", "S", "S", "Sn", "Sn", "S", "S", "Sn", "Sn", "S", "S", "Si", "Si", "Si", "Si", "Ni", "Ni", "Ni", "Ni", "Si", "Si", "Si", "Si", "Si", "Si", "Si", "Si", "Ni", "Ni", "Ni", "Ni", "Si", "Si", "Si", "Si", "Si", "Si", "Si", "Si", "Ni", "Ni", "Ni", "Ni", "Si", "Si", "Si", "Si", "Si", "Si", "Si", "Si", "Ni", "Ni", "Ni", "Ni", "Si", "Si", "Si", "Si"], "positions_A": [[1.959, 9.259, 20.262], [3.998, 10.897, 23.252], [2.013, 9.061, 22.802], [3.98, 11.105, 20.696], [1.715, 13.312, 19.934], [3.969, 15.036, 23.33], [1.982, 13.347, 22.924], [4.019, 15.501, 20.716], [2.011, 17.233, 20.225], [3.986, 19.616, 22.817], [2.009, 17.871, 22.815], [3.992, 20.241, 20.043], [1.978, 9.77, 17.62], [0.008, 6.593, 17.802], [1.985, 3.302, 17.624], [-0.017, 0.01, 17.688], [1.986, 7.581, 16.86], [0.007, 4.393, 16.902], [1.985, 1.106, 16.882], [-0.012, 10.858, 16.88], [0.004, 8.65, 16.257], [1.986, 5.406, 16.23], [0.004, 2.164, 16.243], [1.964, 11.945, 16.238], [3.959, 10.877, 14.614], [1.98, 7.614, 14.614], [3.959, 4.351, 14.614], [1.98, 1.088, 14.614], [0.0, 8.701, 13.865], [1.98, 5.438, 13.865], [0.0, 2.175, 13.865], [1.98, 11.964, 13.865], [1.98, 9.789, 13.133], [0.0, 6.526, 13.133], [1.98, 3.263, 13.133], [0.0, 0.0, 13.133], [1.98, 11.964, 11.54], [3.959, 8.701, 11.54], [1.98, 5.438, 11.54], [0.0, 2.175, 11.54], [1.98, 9.789, 10.814], [0.0, 6.526, 10.814], [1.98, 3.263, 10.814], [0.0, 0.0, 10.814], [3.959, 10.877, 10.035], [1.98, 7.614, 10.035], [3.959, 4.351, 10.035], [1.98, 1.088, 10.035], [0.0, 0.0, 8.439], [1.98, 9.789, 8.439], [0.0, 6.526, 8.439], [1.98, 3.263, 8.439], [3.959, 10.877, 7.746], [1.98, 7.614, 7.746], [3.959, 4.351, 7.746], [1.98, 1.088, 7.746], [1.98, 11.964, 7.0], [3.959, 8.701, 7.0], [1.98, 5.438, 7.0], [0.0, 2.175, 7.0]]}, "structure_after_dft": {"cell_A": [[3.959, 0.0, 0.0], [0.0, 13.052, 0.0], [0.0, 0.0, 30.33]], "symbols": ["Sn", "Sn", "S", "S", "Sn", "Sn", "S", "S", "Sn", "Sn", "S", "S", "Si", "Si", "Si", "Si", "Ni", "Ni", "Ni", "Ni", "Si", "Si", "Si", "Si", "Si", "Si", "Si", "Si", "Ni", "Ni", "Ni", "Ni", "Si", "Si", "Si", "Si", "Si", "Si", "Si", "Si", "Ni", "Ni", "Ni", "Ni", "Si", "Si", "Si", "Si", "Si", "Si", "Si", "Si", "Ni", "Ni", "Ni", "Ni", "Si", "Si", "Si", "Si"], "positions_A": [[1.948, 8.977, 20.224], [3.965, 10.666, 23.298], [1.985, 8.906, 22.884], [3.95, 10.967, 20.76], [1.891, 12.893, 20.066], [3.952, 15.025, 23.14], [1.968, 13.319, 22.724], [3.978, 15.435, 20.572], [1.992, 17.162, 20.183], [3.957, 19.527, 22.887], [1.982, 17.797, 22.736], [3.951, 20.054, 20.059], [1.977, 9.861, 17.594], [-0.002, 6.639, 17.728], [1.977, 3.377, 17.547], [-0.011, 0.098, 17.696], [1.977, 7.679, 16.864], [-0.002, 4.469, 16.881], [1.976, 1.192, 16.872], [-0.001, 10.943, 16.886], [-0.002, 8.737, 16.247], [1.978, 5.501, 16.233], [-0.003, 2.225, 16.24], [1.977, 12.027, 16.244], [3.959, 10.877, 14.62], [1.98, 7.614, 14.62], [3.959, 4.351, 14.62], [1.98, 1.088, 14.62], [0.0, 8.701, 13.863], [1.98, 5.438, 13.863], [0.0, 2.175, 13.863], [1.98, 11.964, 13.863], [1.98, 9.789, 13.123], [0.0, 6.526, 13.123], [1.98, 3.263, 13.123], [0.0, 0.0, 13.123], [1.98, 11.964, 11.551], [3.959, 8.701, 11.551], [1.98, 5.438, 11.551], [0.0, 2.175, 11.551], [1.98, 9.789, 10.796], [0.0, 6.526, 10.796], [1.98, 3.263, 10.796], [0.0, 0.0, 10.796], [3.959, 10.877, 10.05], [1.98, 7.614, 10.05], [3.959, 4.351, 10.05], [1.98, 1.088, 10.05], [0.0, 0.0, 8.443], [1.98, 9.789, 8.443], [0.0, 6.526, 8.443], [1.98, 3.263, 8.443], [3.959, 10.877, 7.768], [1.98, 7.614, 7.768], [3.959, 4.351, 7.768], [1.98, 1.088, 7.768], [1.98, 11.964, 7.083], [3.959, 8.701, 7.083], [1.98, 5.438, 7.083], [0.0, 2.175, 7.083]]}}], "run_times": ["starting structure from the learned potential PET-MAD, 2 runs (48 to 60 atoms): 56 to 59 s each on 16 vCPUs (AMD EPYC).", "r²SCAN+rVV10 relaxation in our DFT code, 2 runs (48 to 60 atoms): 710 to 936 s each on 16 vCPUs (Intel Xeon).", "r²SCAN+rVV10 single point in our DFT code, 2 runs (48 to 60 atoms): 118 to 142 s each on 16 vCPUs (AMD EPYC, Intel Xeon).", "r²SCAN+rVV10 single points on the whole and its two parts in our DFT code, 2 runs (48 to 60 atoms): 79 to 123 s each on 16 vCPUs (AMD EPYC)."]}